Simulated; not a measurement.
{"formula": "YSc2S2", "space_group": "R-3m", "property": "electric field gradients and quadrupole couplings", "method": {"name": "r²SCAN", "program": "dft", "known_error": "In our tests on 74 crystals, none a known magnet or with a U, 83 quadrupole couplings lay typically 10% from the measured ones, but small ones can be far off, and in four salts with nearly degenerate d orbitals Fe's Mössbauer splittings were mostly 1.6 to 3 times too large."}, "notes": ["The gradients are for atoms at rest. Vzz is the tensor's principal value of largest size. A coupling is the size of eQVzz/h, for the isotope's tabulated quadrupole moment Q (Stone, IAEA, INDC(NDS)-0833, 2021).", "The gradients are those of the magnetic state, whose order, uneven filling of the orbitals or slight distortion can give a site a gradient or an asymmetry that the structure's symmetry forbids. Where it makes a site's atoms differ, the largest is given. An NQR line leaves out the hyperfine field of that order, which would split it."], "caution": "Some of these results are doubtful; see the notes after them.", "values": {"sites": {"Y": {"Vzz_1e21_V_per_m2": -1.28, "asymmetry": 0.0}, "Sc": {"Vzz_1e21_V_per_m2": -1.29, "asymmetry": 0.0, "Vzz_axis": "along c", "isotope": "45Sc", "quadrupole_coupling_size_MHz": 6.88, "highest_NQR_line_MHz": 1.47}, "S": {"Vzz_1e21_V_per_m2": 0.76, "asymmetry": 0.0, "isotope": "33S", "quadrupole_coupling_size_MHz": 1.28, "highest_NQR_line_MHz": 0.638}}}, "structure": {"cell": {"a": 3.683, "c": 26.965}, "sites": [["Y", "3a", 0, 0, 0], ["Sc", "6c", 0, 0, 0.2145], ["S", "6c", 0, 0, 0.3967]], "relaxed_in": "r²SCAN", "starting_structure": "a calculated one from the Alexandria database"}, "ground_state": {"method": "r²SCAN", "program": "dft", "energy_above_hull_meV_per_atom": 38, "magnetic_order": "ferromagnetic", "kind_of_order_is_decided_in_this_method": false}, "notes_on_the_results": {"notes": ["At Sc, a coarser mesh of k-points changes the gradient by 13%.", "At Y and S, a coarser mesh of k-points may change the gradient by up to a quarter, or by 0.04 × 10²¹ V/m² where it is small.", "The remaining notes are on the crystal's structure and ground state.", "The magnetic order is undecided, since the lowest states are too close to rank with confidence. DFT often gives a metal weak moments that the real one lacks, so this one's may not be real."]}, "run_times": {"this_property": ["r²SCAN single point with electric field gradients, 2 runs (5 atoms, spin-polarised): 38 s (2,646 k-points) and 49 s (4,624 k-points) on 16 vCPUs (AMD EPYC)."]}}